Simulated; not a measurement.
{"formula": "RbYMo2O8", "space_group": "P-3m1", "property": "orbital make-up of the electronic states", "method": {"name": "r²SCAN, with Löwdin's projections of the states", "program": "our DFT code", "known_error": "In our tests on 61 crystals, our DFT code and VASP agreed within 0.05 eV on a centre and 1 point on a share nine times in ten, but another choice of orbitals often changes a share by 10 to 60% of itself, and typically moves a centre by 0.1 eV, or by 0.3 for an early metal's d and 0.7 for a metal's p."}, "notes": ["Our DFT code projects the states on free atoms' orbitals, made orthogonal by Löwdin's method, and our own script averages over energy, so counts and shares are approximate.", "A shell's centre is the mean energy of the middle 80% of its filled states, over all its element's atoms, and its marks are the means around their 10% and 90% points. Its count includes its share of the bonds, so a formally empty shell has one too.", "What a shell has below the lowest energy that is counted, as in the 2s bands of N, O and F, is left out, so its count can be short.", "Energies are from the valence-band top, and states are counted down to −12 eV, or −17 for Rb 4p. A shell may have gaps between its marks, so its centre is a mean and needn't be a level. Weight in a distant band can pull a mark far out, and the centre too.", "The shares of the highest filled and the lowest empty state are means over any states that are degenerate with them. Those within 0.3 eV can differ, since a flatter band nearby can outweigh that state.", "The rest of the states lies in shells that aren't named, such as most elements' outer s, or in no orbital, as between the atoms. Most metals' empty p shells aren't projected on, so their neighbours' counts and shares take in part of that weight.", "The d shell of Y is wide enough to take in part of the neighbours' states, so its weight in the filled states can be too high.", "These states are calculated without spin–orbit coupling, which would split Rb 4p.", "The remaining notes are on the crystal's structure and ground state.", "In a wide-gap oxide of Ti, V, Nb, Ta, Mo or W, the gap in r²SCAN is typically 0 to 15% below the measured edge of absorption, by our tests."], "values": {"filled_shells": {"Rb 4p": {"electrons_per_atom": 6.0, "centre_eV": -7.93, "lower_mark_eV": -8.0, "upper_mark_eV": -7.9}, "Y 4d": {"electrons_per_atom": 1.1, "centre_eV": -2.37, "lower_mark_eV": -3.8, "upper_mark_eV": -0.8}, "Mo 4d": {"electrons_per_atom": 3.4, "centre_eV": -3.21, "lower_mark_eV": -3.8, "upper_mark_eV": -2.7}, "O 2p": {"electrons_per_atom": 4.8, "centre_eV": -1.52, "lower_mark_eV": -3.5, "upper_mark_eV": -0.2}}, "shares_within_0.3_eV_of_the_valence_band_top_percent": {"O 2p": 98, "the rest": 1}, "shares_within_0.3_eV_of_the_conduction_band_bottom_percent": {"Mo 4d": 52, "O 2p": 28, "Y 4d": 15, "the rest": 5}, "shares_of_the_highest_filled_state_percent": {"O 2p": 99, "the rest": 1}, "shares_of_the_lowest_empty_state_percent": {"Mo 4d": 54, "O 2p": 23, "Y 4d": 19, "the rest": 4}}, "structure": {"cell": {"a": 5.971, "c": 7.714}, "sites": [["Rb", "1a", 0, 0, 0], ["Y", "1b", 0, 0, 0.5], ["Mo", "2d", "1/3", "2/3", 0.2455], ["O", "2d", "1/3", "2/3", 0.0224], ["O", "6i", 0.1704, 0.8296, 0.3201]], "relaxed_in": "r²SCAN", "starting_structure": "a calculated one from the Alexandria database"}, "ground_state": {"method": "r²SCAN", "program": "our DFT code", "energy_above_hull_meV_per_atom": 28, "magnetic_order": "none"}, "notes_on_the_results": {"notes": ["The highest energy at which Rb 4p holds most of the states is −7.89 eV, and the next band begins 3.90 eV above that.", "The remaining notes are on the crystal's structure and ground state.", "The crystal lies 28 meV per atom above another structure of this formula, one from the Materials Project in space group Pbcn."]}, "run_times": {"this_property": ["Our DFT code, r²SCAN single point with density of states (12 atoms, 100 k-points, 968-point k-mesh for the density of states): 13 s on 16 vCPUs (Intel Xeon)."]}}